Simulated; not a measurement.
{"formula": "KNaCuP", "space_group": "P2_1/m", "property": "relaxed structure and formation energy", "method": {"name": "r²SCAN", "program": "dft", "known_error": "On compounds other than oxides and halides in our tests, it missed measured formation enthalpies by 0.06 eV per atom and volumes by 1.6% on average. Its competing phases and elements may have used any of our builds. Put on one zero, their energies agreed within 0.13 meV per atom in nine of ten, but about one magnetic run in fifty ended in another state."}, "notes": ["The hull is built from a list of measured and predicted phases of these elements, in the same method. Most of those were relaxed by a learned potential and then loosely by DFT, which in a few left the potential's cell as it was.", "In our tests the cohesive energies of 22 transition metals missed by 0.4 eV per atom on average, and a compound carries its elements' errors in proportion.", "The formation energy is relative to bcc K, bcc Na, fcc Cu and black P (measured enthalpies usually start from red P or else from white P, which lies higher).", "Our list of phases has no other structure of this formula, so none was compared."], "structure": {"cell": {"a": 5.62, "b": 5.302, "c": 6.318, "beta": 105.66}, "sites": [["K", "2e", 0.4395, 0.25, 0.813], ["Na", "2e", 0.812, 0.25, 0.5101], ["Cu", "2a", 0, 0, 0], ["P", "2e", 0.208, 0.25, 0.2699]], "relaxed_in": "r²SCAN", "before_relaxation": {"source": "a calculated one from the Open Quantum Materials Database", "space_group": "P2_1/m", "cell": {"a": 5.821, "b": 5.379, "c": 6.083, "beta": 104.11}, "sites": [["K", "2e", 0.4562, 0.25, 0.8097], ["Na", "2e", 0.8335, 0.25, 0.5009], ["Cu", "2a", 0, 0, 0], ["P", "2e", 0.2199, 0.25, 0.2665]]}}, "values": {"formation_energy_eV_per_atom": -0.44, "energy_above_hull_meV_per_atom": 13, "cohesive_energy_eV_per_atom": 2.74, "band_gap_eV": 0.99, "gap_is_direct": false, "least_direct_gap_eV": 1.25, "density_g_per_cm3": 2.87, "volume_Å3_per_atom": 22.66, "magnetic_order": "none", "dimensions_of_bonding": 3, "is_polar": false, "nearest_neighbours_Å": {"Cu–P": 2.23, "Na–P": 3.01, "K–Na": 3.2}, "neighbours": {"K": "4 Na (1 at 3.20, 2 at 3.41 and 1 at 3.53 Å), 4 Cu (2 at 3.29 and 2 at 3.33 Å), 4 P (1 at 3.33, 2 at 3.43 and 1 at 3.47 Å) and 2 K at 3.49 Å", "Na": "4 P (3 at 3.01 and 1 at 3.32 Å), 4 K (1 at 3.20, 2 at 3.41 and 1 at 3.53 Å), 2 Cu at 3.27 Å and 2 Na at 3.41 Å", "Cu": "2 P at 2.23 Å (180° apart), 2 Cu at 2.65 Å, 2 Na at 3.27 Å and 4 K (2 at 3.29 and 2 at 3.33 Å)", "P": "2 Cu at 2.23 Å (73° apart), 4 Na (3 at 3.01 and 1 at 3.32 Å) and 4 K (1 at 3.33, 2 at 3.43 and 1 at 3.47 Å)"}, "lowest_mixture_of_other_formulas": [{"formula": "K2CuP", "space_group": "Cmcm", "share_of_atoms": 0.5, "formation_energy_eV_per_atom": -0.439, "structure_is_from": "the Materials Project"}, {"formula": "Na2CuP", "space_group": "Cmcm", "share_of_atoms": 0.5, "formation_energy_eV_per_atom": -0.468, "structure_is_from": "the Materials Project"}], "energy_above_that_mixture_meV_per_atom": 13}, "notes_on_the_results": {"notes": ["DFT reaches this structure both by itself and after a learned potential has taken the relaxation's first steps. No distortion of lower symmetry was looked for, except any that an order of spins or orbitals brings, so the crystal may be unstable against one.", "Through its 4 P, Na shares edges with 4 Na, and corners with 4 Na (Na–P–Na 124 to 125°). That count leaves out K and Cu.", "No moments survive from a start with parallel spins.", "The band gap is indirect, from the zone-boundary point k = (0, 0, 0.5) to Γ. The least direct gap lies at Γ. Here k is in the reciprocal axes of the conventional cell.", "At its size, the gap in r²SCAN is typically 20 to 40% too narrow, by our tests, and can be under half the real one."]}, "run_times": {"relaxation_and_ground_state": ["The learned potential PET-MAD, first guess at the structure, which DFT may not use (8 atoms): 14 s on 4 vCPUs (AMD EPYC).", "r²SCAN single point, 3 runs (8 atoms): from 10 s (60 k-points, spin-polarised) to 12 s (200 k-points) on 4 vCPUs, summing to 32 s.", "r²SCAN relaxation, 2 runs (8 atoms, 6 steps): 10 s (36 k-points) and 26 s (96 k-points) on 4 vCPUs (Intel Xeon).", "r²SCAN single point with band energies, 2 runs (8 atoms, 60 k-points): 10 s (bands at 130 k-points) and 11 s (bands at 20 k-points) on 4 vCPUs (Intel Xeon).", "Together these used 6.9 vCPU-minutes."]}}